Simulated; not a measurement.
{"formula": "Sr2RhAgC", "space_group": "P4/mmm", "property": "plasma frequency and Fermi velocity", "method": {"name": "r²SCAN", "program": "The DFT code and BoltzTraP2 26.3.1", "known_error": "In our tests on 28 metals, its plasma frequencies missed the measured ones by 13% in the median and were mostly too high, most of all in the magnets Fe and FeSn, at 1.7 and 2.6 times the measured."}, "notes": ["BoltzTraP2 interpolated the bands from 420 irreducible k-points. The sums over the Fermi surface are at 300 K, without spin–orbit coupling. The plasma frequency is Drude's, unscreened. All electrons are taken to have one mean free path λ, which isn't calculated. Correlations that make electrons heavier are left out."], "structure": {"cell": {"a": 5.51, "c": 3.854}, "sites": [["Sr", "2e", 0, 0.5, 0.5], ["Rh", "1a", 0, 0, 0], ["Ag", "1c", 0.5, 0.5, 0], ["C", "1b", 0, 0, 0.5]], "relaxed_in": "r²SCAN", "starting_structure": "a calculated one from the Alexandria database"}, "values": {"plasma_frequency_eV": 4.22, "rms_fermi_velocity_1e5_m_per_s": 7.05, "resistivity_times_mean_free_path_1e-16_ohm_m2": 20.0, "lowest_plasma_frequency_eV": 2.12, "highest_plasma_frequency_eV": 6.66, "resistivity_times_mean_free_path_along_best_axis_1e-16_ohm_m2": 8.18, "resistivity_times_mean_free_path_along_worst_axis_1e-16_ohm_m2": 71.1}, "ground_state": {"method": "r²SCAN", "program": "dft", "energy_above_hull_meV_per_atom": 81, "magnetic_order": "none"}, "notes_on_the_results": {"notes": ["The plasma frequency is 2.12 eV in the ab plane and 6.66 along c, with a root mean square of 4.22. On their own k-mesh, these sums have 0.32 states per eV and atom at the Fermi level.", "The resistivity times λ is 71.1 × 10⁻¹⁶ Ω m² in the ab plane and 8.18 along c, with a harmonic mean of 20.0."]}, "run_times": {"this_property": ["r²SCAN single point with band energies, 4 runs (5 atoms, 350 k-points): from 21 s (bands at 74 k-points) to 30 s (bands at 320 k-points) on 4 vCPUs (Intel Xeon), summing to 98 s.", "r²SCAN single point with band energies (5 atoms, 350 k-points, bands at 420 k-points): 12 s on 16 vCPUs (Intel Xeon).", "BoltzTraP2, band interpolation and Boltzmann transport, 3 runs (5 atoms, 5 bands): from 3 s (74 irreducible k-points) to 3 s (420 irreducible k-points) on 4 vCPUs, summing to 9 s.", "Together these used 10 vCPU-minutes."]}}